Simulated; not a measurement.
{"formula": "NbS4", "space_group": "C2/c", "property": "point defect", "of": {"defect": "Br on S's site", "site": ["S", "8f", 0.0114, 0.1539, 0.019]}, "method": {"name": "HSE06 supercell at one k-point, with the atoms held where r²SCAN+rVV10 left them after a search in PBEsol, and corrected for its size", "program": "VASP 6.6.1, with our DFT code for the band gap and the permittivities, and pydefect 0.10.1 for the correction", "known_error": "Twenty donors' levels were 0.13 eV from measured ones on average, but the eight deeper than 0.1 eV were 0.3 off and the worst 1.2."}, "notes": ["Charges from +1 to −1 were calculated, in a supercell of 60 atoms whose images lie 10.5 Å apart. There, at one mean-value k-point, away from Γ, VASP relaxed twelve defect structures with PBEsol, and then, with r²SCAN+rVV10, the best at each charge that the defect held. A relaxation stops, often at its first step in the second functional, once it is predicted to gain under 4 meV more in the first or 8 meV in the second, and that gain is counted. One that runs out of steps may have up to 50 meV left. The size correction (after Kumagai and Oba) uses a static permittivity of 5.1 to 11.8 by axis. Of three sites it is on the one that is lowest at a charge of +1, by 0.12 and 0.16 eV in PBEsol. Its other charges were started only there, and on another site its levels may differ. Of the four sites that S has, only three were calculated.", "Only the nearest neighbours are listed, so longer bonds may be left out."], "caution": "Some of these results are doubtful; see the notes after them.", "structure": {"cell": {"a": 13.261, "b": 10.491, "c": 7.012, "beta": 112.78}, "sites": [["Nb", "8f", 0.133, 0.2516, 0.3828], ["S", "8f", 0.0114, 0.1539, 0.019], ["S", "8f", 0.03, 0.3488, 0.0361], ["S", "8f", 0.2265, 0.3099, 0.7564], ["S", "8f", 0.2474, 0.4407, 0.5558]], "relaxed_in": "r²SCAN+rVV10", "starting_structure": "a guess, made by putting other elements into another crystal's structure, and relaxing or resizing it with learned potentials"}, "values": {"host_band_gap_eV": 1.61, "stable_charges": [0, -1], "further_charges_may_be_stable": true, "transition_levels": [{"charges": "0/-1", "above_valence_band_eV": null, "below_conduction_band_eV": null}]}, "ground_state": {"method": "r²SCAN+rVV10", "program": "our DFT code", "energy_above_hull_meV_per_atom": 16, "magnetic_order": "none"}, "notes_on_the_results": {"notes": ["VASP then ran HSE06 on two of the defect's structures and on the perfect cell, with the atoms held. Those are the states that were stable in r²SCAN or might become so, and the hybrid hasn't tested any other charge. The valence-band top is the perfect cell's highest level, moved by r²SCAN's step from its k-point to the true top, and the gap of 1.6 eV is HSE06's by our DFT code.", "A carrier is widely spread in the hybrid. In so small a cell its exchange with itself and the size correction then make its level too deep, so that isn't settled. In our tests such acceptors came out 0.15 to 0.35 eV deeper than measured.", "As the Fermi level rises through the gap, the defect's charge goes from 0 to −1. (0/−1) isn't settled, and came out 0.47 eV above the valence-band top and 1.14 eV below the conduction-band bottom. No positive state was found to be stable in the gap.", "Counting from the valence-band top, the study from r²SCAN+rVV10's energies, in the same gap, has (0/−1) at 0.21 eV.", "At a charge of 0, with one unpaired electron and 76% of the atoms' spin on three Nb, it has 1 Nb at 2.65 Å and 2 S at 2.82 to 3.17 Å, where S had 1 S at 2.06 Å and 1 Nb at 2.49 Å, and lies 0.7 Å off the site. At a charge of −1, it has 1 Nb at 2.67 Å and 2 S at 2.81 to 3.19 Å, where S had 1 S at 2.06 Å and 1 Nb at 2.49 Å, and lies 0.8 Å off the site.", "At a charge of 0 a carrier has a wide orbital, which in so small a cell gains up to 0.10 eV too much by exchange with itself, so it may be bound that much less.", "The study in r²SCAN has this doubt. By a count of its electrons it could be a donor, but no run at a positive charge gave a state that is counted. r²SCAN's valence band lies above HSE06's, and may cover a donor level. So any level near that band may be wrong, and a positive charge may be stable.", "The remaining notes are on the crystal's structure and ground state.", "Learned potentials relaxed some other structures of this formula and put them higher, and DFT didn't calculate them, so one may still be lower.", "At its size, the gap in r²SCAN+rVV10 is typically 20 to 40% too narrow, by our tests, and can be under half the real one."]}, "run_times": {"this_property": ["Our DFT code, r²SCAN single point (20 atoms, 24 k-points): 9 s on 4 vCPUs (AMD EPYC).", "Our DFT code, r²SCAN single point (20 atoms, 96 k-points): 10 s on 16 vCPUs (AMD EPYC).", "Our DFT code, r²SCAN single point with band energies, 2 runs (20 atoms, 24 k-points): 12 s (bands at 68 k-points) and 13 s (bands at 54 k-points) on 16 vCPUs (AMD EPYC).", "Our DFT code, r²SCAN single point with band energies, 2 runs (20 atoms): 16 s (24 k-points, bands at 15 k-points) and 16 s (45 k-points, bands at 4 k-points) on 4 vCPUs (AMD EPYC).", "Our DFT code, HSE06 single point with band energies (20 atoms, 36 k-points, bands at 5 k-points): 2.7 min on 32 vCPUs (AMD EPYC).", "Our DFT code, r²SCAN DFPT Γ-point phonons, permittivity and Born charges with their ground state (20 atoms, 60 k-points, further k-points of its own for the field's response): 2.2 min on 16 vCPUs (AMD EPYC).", "pydefect, finite-size charge corrections, 12 runs: 2 to 4 s each on 4 vCPUs, summing to 33 s.", "Its runs, timed or not, include those on the perfect crystal, and the semilocal search for the defect's structures."]}}